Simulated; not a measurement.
{"material": "amorphous SiO₂/largely crystalline HfO₂ with an oxide layer of 50% Lu and 50% Nd", "family": "dipole layers between amorphous silica and largely crystalline hafnia", "design": {"dopant": "Lu", "codopant": "Nd", "share": 50}, "added_cations_1e14_per_cm2": {"Lu": 3.63, "Nd": 3.63}, "method": "Learned potentials made this structure. NEP89 quenched the two films, and PET-MAD relaxed them, and then, with every mass set to 25 u, melted the middle of the stack at 5000 K, held it at 3200 K for 4.5 ps, cooled it to 1400 K in 9 ps and then to 100 K, and relaxed it. r²SCAN in our DFT code at 500 eV (PAW, Γ point, dipole correction) then relaxed it for up to 12 steps, towards 0.12 eV/Å. Atoms tagged 0 stayed where the potentials put them, and those tagged 2 moved as one body. The undoped stacks' and crystalline oxides' values were calculated beforehand in our DFT code, with the same PAW files. A threshold shift is the vacuum step of a blank, which is the same stack with a layer of HfO₂, less this stack's. The learned potential is poor for open 4f shells, so it melted La in place of Nd, and only the DFT relaxation tells the two apart. There Nd is trivalent, with its 4f electrons held in the core, so their levels are left out of the gap.", "check_against_measurements": "This method missed its check: for six elements, differences between mean shifts were 0.32 V off, where 0.25 was allowed and predicting no change gives 0.44. That supports a large change's direction, and not its size. The other quantities are unchecked. No measured shift was compared for Lu. No measured shift was compared for Nd.", "limits": "There is no silicon channel, gate metal or fixed charge, and the layer was put at the interface by hand. The potentials have no explicit long-range electrostatics. PET-MAD's energies favour large dipoles more than r²SCAN's do, so it probably exaggerates differences between layers. The slab's free faces can set its gap. The melt's height is fixed by an assumed volume for each oxide, which the added thickness mostly repeats.", "note": "This is one small glass. Its step scatters from glass to glass by 0.6 to 1.2 V, depending on the layer, so only the mean of many is a prediction. A state's shares are as our DFT code divides it among the atoms, and another division would give other shares.", "caution": "Some of these results are doubtful; see the notes after them.", "zero_of_the_shifts": "The blank only adds HfO₂ to HfO₂, which should shift nothing, yet its vacuum step lies 0.26 ± 0.05 V from that of the stack with no layer, for an unknown cause. So the zero of these shifts is unsure by about that much, and those from the blank were mostly more negative than the measured ones.", "threshold_shift_of_all_cells_V": {"mean": -0.295, "standard_error": 0.064, "cells": 128, "mean_from_the_stack_with_no_layer": -0.03}, "r2SCAN": {"vacuum_step_hafnia_less_silica_eV": -2.021, "slab_gap_eV": 3.777, "highest_filled_state_shares": {"O": 0.95, "Si": 0.03, "Hf": 0.0, "Nd": 0.01, "Lu": 0.0}, "lowest_empty_state_shares": {"O": 0.47, "Si": 0.0, "Hf": 0.52, "Nd": 0.0, "Lu": 0.0}, "threshold_shift_V": 0.346, "largest_force_left_eV_per_angstrom": 0.073, "dopants": {"Lu": {"effective_coordination_number": 4.77, "oxygen_bond_angstrom": 2.186, "share_of_its_oxygens_on_Si": 0.41, "share_of_its_oxygens_on_Hf": 0.71}, "Nd": {"effective_coordination_number": 6.04, "oxygen_bond_angstrom": 2.425, "share_of_its_oxygens_on_Si": 0.54, "share_of_its_oxygens_on_Hf": 0.62}}, "Si_O_Si_bridges": 38, "oxygens_on_one_Si": 20, "O_O_bonds": 0}, "structure_from_the_learned_potentials": {"cell_angstrom": [10.5, 10.5, 29.0], "elements": "O O O Si O O O Si Si Si O O O O Si O O O O O O O O O O Si Si O O O Si Si O Si O O Si O O O Si Si Si O Si O O Si O O O O O O O O Si O Si O O Si Si O Si O Si Si O Si O O O Hf O O Hf O O Hf O O O Hf O O Hf Hf Hf O O Hf Hf O O O Hf Hf O O O O O O O Hf O Hf Hf Hf O O O O O O O Hf O O Hf O O Hf O Hf O O O Hf Hf O Hf O O O O O O O O Hf Hf O O O O Nd O Lu Lu O Nd O O Nd Lu O O Lu O O Nd O", "tags": "10011101101011011000001010011010111000100000101001110010001011000011011122122111111212222111221121222212211112121222111122112111111121211222212111111111111111111111", "positions_angstrom": [[8.541, 9.619, 11.674], [8.244, 7.063, 5.026], [1.873, 1.411, 6.846], [1.127, 2.259, 12.029], [2.131, 1.054, 12.356], [2.284, 6.646, 10.141], [1.326, 9.439, 7.115], [7.499, 5.503, 11.042], [9.858, 2.679, 9.464], [7.905, 9.722, 8.322], [4.696, 4.0, 13.905], [9.821, 8.393, 6.304], [6.017, 9.112, 12.038], [1.492, 3.779, 12.501], [4.308, 3.884, 6.235], [9.638, 10.09, 14.172], [6.025, 2.813, 9.513], [9.495, 9.501, 8.651], [7.973, 9.884, 5.111], [5.726, 4.216, 5.511], [7.394, 2.097, 5.379], [3.8, 10.243, 7.34], [5.805, 3.029, 16.313], [7.485, 3.846, 7.428], [7.408, 5.676, 9.406], [7.238, 3.66, 5.815], [0.405, 1.994, 6.595], [0.578, 2.391, 10.479], [7.314, 3.88, 11.494], [1.698, 5.361, 7.582], [6.338, 7.677, 12.778], [2.68, 9.256, 7.962], [3.908, 4.031, 10.461], [2.059, 8.224, 10.785], [8.513, 1.989, 10.043], [7.784, 0.582, 7.441], [1.443, 4.853, 6.051], [3.001, 4.612, 5.54], [1.515, 8.709, 14.274], [8.394, 4.509, 5.036], [8.338, 4.94, 8.286], [3.43, 1.327, 7.235], [1.965, 6.646, 8.521], [0.536, 7.417, 8.578], [7.077, 10.07, 11.221], [4.382, 4.26, 7.839], [9.486, 4.246, 9.241], [0.031, 8.687, 7.707], [7.431, 8.528, 7.283], [2.348, 9.358, 9.592], [10.195, 1.967, 12.9], [6.254, 6.393, 11.699], [0.649, 3.451, 5.958], [0.347, 5.81, 5.248], [6.962, 9.788, 9.616], [4.195, 2.248, 6.148], [9.213, 5.822, 5.563], [9.158, 5.789, 7.19], [7.088, 2.462, 10.656], [9.852, 1.128, 5.715], [2.647, 6.172, 14.617], [9.924, 1.176, 14.333], [8.248, 0.815, 5.887], [3.086, 7.684, 7.902], [8.273, 8.459, 5.868], [10.147, 2.132, 7.99], [1.341, 7.128, 14.644], [4.499, 3.296, 9.179], [3.798, 1.894, 8.707], [4.73, 3.968, 15.473], [3.184, 8.256, 11.942], [8.877, 5.938, 11.718], [9.178, 1.094, 21.698], [5.254, 9.931, 22.399], [4.972, 0.856, 18.21], [3.98, 2.788, 23.596], [5.454, 6.251, 22.086], [1.553, 1.262, 17.874], [9.531, 7.999, 21.285], [1.813, 4.483, 19.696], [1.122, 7.144, 16.305], [3.541, 5.271, 18.682], [1.382, 4.737, 17.698], [2.874, 7.814, 23.342], [10.226, 5.334, 19.796], [1.086, 4.464, 21.903], [5.348, 2.718, 22.056], [7.808, 1.051, 23.234], [0.416, 6.46, 21.886], [0.618, 8.447, 11.498], [0.828, 1.349, 15.197], [9.915, 1.322, 18.581], [2.634, 4.467, 23.205], [3.435, 9.769, 23.791], [8.902, 3.838, 21.418], [7.352, 6.732, 21.072], [0.015, 2.662, 22.163], [6.81, 7.935, 19.31], [6.053, 8.2, 22.888], [6.902, 6.039, 23.583], [3.84, 4.371, 21.56], [6.368, 4.437, 21.679], [0.421, 4.327, 15.273], [8.768, 9.572, 23.196], [1.179, 8.409, 22.433], [7.855, 3.039, 16.594], [5.225, 6.793, 19.878], [9.641, 8.503, 12.874], [3.415, 7.604, 19.612], [8.029, 7.673, 22.757], [7.83, 9.684, 18.859], [9.176, 2.721, 23.716], [9.889, 10.409, 17.136], [1.503, 2.797, 23.768], [1.604, 6.223, 23.647], [1.158, 0.805, 22.228], [5.801, 9.476, 20.384], [8.239, 5.115, 19.924], [3.367, 7.77, 17.53], [3.014, 2.786, 19.445], [10.265, 9.901, 21.634], [3.907, 7.841, 21.684], [8.648, 7.682, 16.093], [8.17, 9.431, 16.832], [6.191, 0.108, 23.974], [2.95, 5.941, 16.789], [1.916, 6.506, 20.362], [2.924, 9.586, 19.479], [5.78, 2.626, 19.993], [1.253, 2.982, 16.356], [6.458, 0.765, 19.491], [7.805, 7.665, 13.503], [7.94, 4.365, 23.081], [8.743, 2.078, 15.011], [6.471, 0.99, 21.669], [9.93, 2.946, 17.359], [6.8, 10.406, 15.923], [6.701, 2.804, 23.564], [9.332, 6.097, 23.093], [3.857, 0.992, 21.72], [4.059, 6.079, 23.605], [2.248, 0.933, 19.778], [2.733, 1.188, 23.367], [7.591, 4.253, 18.29], [6.658, 1.136, 11.519], [8.02, 4.844, 15.598], [0.017, 6.715, 13.818], [1.572, 9.681, 16.552], [5.355, 7.378, 14.014], [4.995, 9.849, 16.712], [6.748, 6.723, 15.543], [0.346, 10.394, 19.798], [3.489, 5.221, 12.3], [7.921, 1.643, 18.294], [4.934, 5.466, 16.198], [9.761, 5.82, 17.082], [4.738, 3.389, 18.384], [3.498, 10.2, 15.326], [8.291, 6.776, 18.698], [3.018, 9.897, 13.26], [0.577, 2.497, 20.089], [3.293, 3.59, 16.266], [9.648, 4.47, 13.366], [6.258, 8.125, 17.319]]}, "structure_after_r2SCAN": {"cell_angstrom": [10.5, 10.5, 29.0], "elements": "O O O Si O O O Si Si Si O O O O Si O O O O O O O O O O Si Si O O O Si Si O Si O O Si O O O Si Si Si O Si O O Si O O O O O O O O Si O Si O O Si Si O Si O Si Si O Si O O O Hf O O Hf O O Hf O O O Hf O O Hf Hf Hf O O Hf Hf O O O Hf Hf O O O O O O O Hf O Hf Hf Hf O O O O O O O Hf O O Hf O O Hf O Hf O O O Hf Hf O Hf O O O O O O O O Hf Hf O O O O Nd O Lu Lu O Nd O O Nd Lu O O Lu O O Nd O", "tags": "10011101101011011000001010011010111000100000101001110010001011000011011122122111111212222111221121222212211112121222111122112111111121211222212111111111111111111111", "positions_angstrom": [[8.599, 9.817, 11.681], [8.244, 7.063, 5.026], [1.873, 1.411, 6.846], [1.341, 2.441, 11.827], [2.379, 1.26, 12.127], [2.271, 6.65, 10.138], [1.326, 9.439, 7.115], [7.513, 5.589, 11.024], [9.909, 2.735, 9.439], [7.905, 9.722, 8.322], [4.988, 4.303, 13.591], [9.821, 8.393, 6.304], [6.033, 9.273, 12.001], [1.65, 3.969, 12.318], [4.308, 3.884, 6.235], [9.737, 10.357, 14.152], [6.07, 2.829, 9.467], [9.495, 9.501, 8.651], [7.973, 9.884, 5.111], [5.726, 4.216, 5.511], [7.394, 2.097, 5.379], [3.8, 10.243, 7.34], [6.121, 3.272, 15.973], [7.485, 3.846, 7.428], [7.41, 5.712, 9.386], [7.238, 3.66, 5.815], [0.405, 1.994, 6.595], [0.744, 2.523, 10.308], [7.303, 3.984, 11.465], [1.698, 5.361, 7.582], [6.409, 7.841, 12.719], [2.68, 9.256, 7.962], [3.957, 4.043, 10.425], [2.066, 8.244, 10.749], [8.584, 2.08, 10.11], [7.784, 0.582, 7.441], [1.443, 4.853, 6.051], [3.001, 4.612, 5.54], [1.657, 9.029, 14.012], [8.394, 4.509, 5.036], [8.338, 4.94, 8.286], [3.43, 1.327, 7.235], [1.965, 6.646, 8.521], [0.536, 7.417, 8.578], [7.13, 10.217, 11.204], [4.382, 4.26, 7.839], [9.51, 4.29, 9.223], [0.031, 8.687, 7.707], [7.431, 8.528, 7.283], [2.388, 9.381, 9.588], [10.405, 2.121, 12.668], [6.282, 6.541, 11.671], [0.649, 3.451, 5.958], [0.347, 5.81, 5.248], [6.987, 9.846, 9.625], [4.195, 2.248, 6.148], [9.213, 5.822, 5.563], [9.158, 5.789, 7.19], [7.123, 2.566, 10.642], [9.852, 1.128, 5.715], [2.87, 6.478, 14.298], [10.169, 1.431, 14.139], [8.248, 0.815, 5.887], [3.086, 7.684, 7.902], [8.273, 8.459, 5.868], [10.147, 2.132, 7.99], [1.563, 7.434, 14.37], [4.529, 3.288, 9.16], [3.798, 1.894, 8.707], [5.043, 4.212, 15.149], [3.221, 8.217, 11.877], [8.904, 6.011, 11.665], [9.576, 1.433, 21.297], [5.652, 10.27, 21.998], [5.277, 0.928, 17.856], [4.378, 3.127, 23.196], [5.851, 6.59, 21.685], [1.912, 1.594, 17.488], [9.924, 8.342, 20.864], [2.157, 4.794, 19.296], [1.449, 7.49, 16.042], [3.876, 5.752, 18.341], [1.782, 5.064, 17.311], [3.272, 8.152, 22.942], [10.543, 5.588, 19.281], [1.484, 4.803, 21.502], [5.745, 3.057, 21.655], [8.206, 1.39, 22.834], [0.814, 6.799, 21.485], [0.628, 8.545, 11.406], [1.102, 1.62, 14.92], [10.282, 1.648, 18.253], [3.032, 4.806, 22.805], [3.832, 10.107, 23.39], [9.301, 4.181, 21.021], [7.787, 7.041, 20.669], [0.413, 3.001, 21.762], [7.255, 8.264, 18.903], [6.451, 8.538, 22.487], [7.3, 6.378, 23.183], [4.238, 4.71, 21.16], [6.766, 4.776, 21.278], [0.74, 4.61, 14.987], [9.166, 9.911, 22.796], [1.577, 8.748, 22.032], [8.146, 3.333, 16.334], [5.647, 7.134, 19.501], [9.751, 8.718, 12.85], [3.799, 7.903, 19.211], [8.427, 8.012, 22.357], [8.22, 9.995, 18.407], [9.574, 3.06, 23.315], [10.26, 10.755, 16.83], [1.901, 3.136, 23.368], [2.002, 6.561, 23.246], [1.556, 1.144, 21.827], [6.258, 9.766, 20.038], [8.54, 5.405, 19.52], [3.752, 8.144, 17.109], [3.438, 3.184, 18.962], [10.663, 10.24, 21.234], [4.305, 8.18, 21.284], [9.076, 8.002, 15.736], [8.578, 9.795, 16.332], [6.589, 0.447, 23.573], [3.304, 6.29, 16.41], [2.249, 6.848, 19.964], [3.248, 9.879, 19.085], [6.047, 2.87, 19.605], [1.606, 3.274, 16.038], [6.775, 1.043, 19.071], [7.922, 7.83, 13.353], [8.338, 4.704, 22.681], [9.029, 2.427, 14.745], [6.869, 1.329, 21.269], [10.254, 3.328, 17.087], [7.115, 10.711, 15.505], [7.099, 3.142, 23.164], [9.73, 6.436, 22.693], [4.255, 1.331, 21.32], [4.457, 6.418, 23.204], [2.708, 1.299, 19.326], [3.131, 1.526, 22.966], [7.568, 4.518, 18.028], [6.669, 1.256, 11.514], [8.413, 5.125, 15.38], [0.214, 6.914, 13.649], [1.908, 9.986, 16.256], [5.531, 7.679, 14.046], [5.328, 10.045, 16.255], [7.131, 6.968, 15.375], [0.762, 10.755, 19.425], [3.586, 5.409, 12.111], [8.278, 1.973, 17.974], [5.296, 5.677, 15.946], [10.195, 6.086, 16.725], [5.246, 4.029, 18.064], [3.735, 10.493, 14.986], [8.581, 6.952, 18.212], [3.322, 10.089, 12.963], [1.033, 2.845, 19.717], [3.604, 3.894, 15.913], [9.879, 4.609, 13.192], [6.642, 8.417, 16.958]]}, "notes_on_the_results": {"known_limit": "Where our DFT code holds a lanthanide's 4f shell in the core, it uses pslibrary's PAW files with an added f projector. That projector was set by agreement with VASP, so a repeat in VASP isn't wholly independent. "}, "run_times": ["melt and quench of 2 cells with the learned potential PET-MAD, 64 runs (164 atoms): 2,451 to 6,297 s each on 4 vCPUs (AMD EPYC, Intel Xeon).", "r²SCAN relaxation in our DFT code, 128 runs (164 atoms): 128 to 1,250 s each on 16 vCPUs (AMD EPYC, Intel Xeon).", "HSE06 single point in our DFT code, 4 runs (164 atoms): 422 to 1,020 s each on 16 vCPUs (AMD EPYC, Intel Xeon)."]}